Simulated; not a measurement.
{"formula": "Li2Pb2CuB4O10", "space_group": "C2/c", "property": "orbital make-up of the electronic states", "method": {"name": "r²SCAN+U (U = 3 eV on Cu), with Löwdin's projections of the states", "program": "our DFT code", "known_error": "In our tests on eleven compounds of Cr to Ni, VASP's U, which acts on other orbitals than our DFT code's, gave the d states 1 to 9 points more of the valence edge, in one made the lowest empty state another band's, and moved the d states' centre up by up to 0.4 eV and the anion's p down by up to 0.6 in the five where those were compared, while another choice of orbitals often changes a share by 10 to 60% of itself."}, "notes": ["Our DFT code projects the states on free atoms' orbitals, made orthogonal by Löwdin's method, and our own script averages over energy, so counts and shares are approximate.", "A shell's centre is the mean energy of the middle 80% of its filled states, over all its element's atoms, and its marks are the means around their 10% and 90% points. Its count includes its share of the bonds, so a formally empty shell has one too.", "What a shell has below the lowest energy that is counted, as in the 2s bands of N, O and F, is left out, so its count can be short.", "Energies are from the valence-band top, and states are counted down to −12 eV, or −17 for Pb 6s. A shell may have gaps between its marks, so its centre is a mean and needn't be a level. Weight in a distant band can pull a mark far out, and the centre too.", "The U lowers the filled states of the shell that it acts on and raises the empty ones, so these figures depend on its size.", "The shares of the highest filled and the lowest empty state are means over any states that are degenerate with them. Those within 0.3 eV can differ, since a flatter band nearby can outweigh that state.", "The rest of the states lies in shells that aren't named, such as most elements' outer s, or in no orbital, as between the atoms. Most metals' empty p shells aren't projected on, so their neighbours' counts and shares take in part of that weight.", "These states are calculated without spin–orbit coupling, which would split Pb 6p.", "The remaining notes are on the crystal's structure and ground state.", "In our tests on ten oxides and oxychlorides of divalent Cu, the gap in r²SCAN with a U missed measured ones by 0.4 eV on average, and was from 1.0 too narrow to 0.4 too wide.", "r²SCAN+U can choose the wrong magnetic order, or give one to a crystal that really has none.", "Where Cu is beyond divalent, the gap and the moments can be false: r²SCAN with a U gave both to LaCuO₃, whose films are paramagnetic metals (Wang et al., arXiv:2504.07369, 2025)."], "caution": "The crystal's structure or ground state is in some doubt; see the notes after the results.", "values": {"filled_shells": {"Pb 6s": {"electrons_per_atom": 1.8, "centre_eV": -5.94, "lower_mark_eV": -8.6, "upper_mark_eV": -1.2}, "Pb 6p": {"electrons_per_atom": 1.0, "centre_eV": -3.31, "lower_mark_eV": -6.1, "upper_mark_eV": -1.1}, "Cu 3d": {"electrons_per_atom": 9.2, "centre_eV": -3.37, "lower_mark_eV": -5.7, "upper_mark_eV": -1.5}, "B 2p": {"electrons_per_atom": 1.1, "centre_eV": -5.29, "lower_mark_eV": -8.2, "upper_mark_eV": -3.1}, "O 2p": {"electrons_per_atom": 5.0, "centre_eV": -3.55, "lower_mark_eV": -7.2, "upper_mark_eV": -1.4}}, "shares_within_0.3_eV_of_the_valence_band_top_percent": {"O 2p": 73, "Cu 3d": 18, "Pb 6p": 3, "Pb 6s": 2, "B 2p": 1, "the rest": 3}, "shares_within_0.3_eV_of_the_conduction_band_bottom_percent": {"Cu 3d": 64, "O 2p": 27, "Pb 6p": 2, "B 2p": 1, "the rest": 5}, "shares_of_the_highest_filled_state_percent": {"O 2p": 72, "Cu 3d": 16, "Pb 6s": 6, "Pb 6p": 4, "the rest": 2}, "shares_of_the_lowest_empty_state_percent": {"Cu 3d": 63, "O 2p": 25, "Pb 6p": 4, "B 2p": 2, "the rest": 6}, "other_spins_edge_below_the_valence_band_top_eV": 0.57, "other_spins_edge_above_the_conduction_band_bottom_eV": 0.94, "top_and_bottom_have_opposite_spins": true}, "structure": {"cell": {"a": 16.78, "b": 4.814, "c": 13.907, "beta": 125.23}, "sites": [["Li", "8f", 0.1843, 0.1858, 0.1334], ["Pb", "8f", 0.0324, 0.1803, 0.6395], ["Cu", "4c", 0.25, 0.25, 0], ["B", "8f", 0.1257, 0.291, 0.4794], ["B", "8f", 0.1521, 0.3145, 0.3184], ["O", "8f", 0.0829, 0.1205, 0.5175], ["O", "8f", 0.1178, 0.187, 0.3796], ["O", "8f", 0.1267, 0.1953, 0.2157], ["O", "8f", 0.1671, 0.4645, 0.0293], ["O", "8f", 0.2031, 0.4446, 0.855]], "relaxed_in": "r²SCAN+U (U = 3 eV on Cu)", "starting_structure": "a calculated one from the Materials Project"}, "ground_state": {"method": "r²SCAN+U", "program": "our DFT code", "energy_above_hull_meV_per_atom": 3, "magnetic_order": "ferromagnetic", "kind_of_order_is_decided_in_this_method": false}, "notes_on_the_results": {"notes": ["The remaining notes are on the crystal's structure and ground state.", "The magnetic order is undecided, since the lowest states are too close to rank with confidence.", "The gap depends on the order: in r²SCAN+U and on the same k-points, another state, with opposed spins and no net moment, has a gap that is 0.14 eV wider.", "The electrons with a U may settle in several states, and this is the lowest that a search found in this cell."]}, "run_times": {"this_property": ["Our DFT code, r²SCAN+U single point with density of states (38 atoms, 6×6×6 k-mesh, 12×12×12 k-mesh for the density of states, spin-polarised): 8.7 min on 16 vCPUs (AMD EPYC)."]}}